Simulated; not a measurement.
{"formula": "C18H22N4O4", "space_group": "P-1", "property": "spin–orbit splittings at the band edges", "method": {"name": "r²SCAN with spin–orbit coupling", "program": "dft", "known_error": "In our tests on 11 semiconductors with no atom heavier than tellurium, r²SCAN's split-off energies were typically 5% under the measured ones (in Carrier and Wei, arXiv:cond-mat/0403409), while its gaps are usually too narrow, and its spin splittings have had only one test against measurement (Sakano et al., arXiv:1205.3005)."}, "notes": ["The bands, and so the gap, were made self-consistent with spin–orbit coupling, with no atom moved.", "The crystal has an inversion, which with time reversal keeps every level twofold, so no band's spins are split.", "Coordinates of k are in the reciprocal axes of the conventional cell."], "caution": "The crystal's structure or ground state is in some doubt; see the notes after the results.", "structure": {"cell": {"a": 5.77, "b": 8.569, "c": 8.839, "alpha": 75.34, "beta": 87.23, "gamma": 78.41}, "sites": [["C", "2i", 0.0157, 0.4474, 0.4412], ["C", "2i", 0.0771, 0.2004, 0.9547], ["C", "2i", 0.1062, 0.6922, -0.0025], ["C", "2i", 0.1484, 0.8272, 0.2425], ["C", "2i", 0.2576, 0.3341, 0.4519], ["C", "2i", 0.2872, 0.2365, 0.329], ["C", "2i", 0.3202, 0.652, 0.0786], ["C", "2i", 0.3435, 0.7226, 0.2011], ["C", "2i", 0.4715, 0.8686, 0.6769], ["H", "2i", 0.0106, 0.4724, 0.6775], ["H", "2i", 0.0885, 0.6426, 0.8987], ["H", "2i", 0.1226, 0.6265, 0.5422], ["H", "2i", 0.1569, 0.882, 0.3397], ["H", "2i", 0.1567, 0.1567, 0.3458], ["H", "2i", 0.2464, 0.1624, 0.015], ["H", "2i", 0.2529, 0.3192, 0.2121], ["H", "2i", 0.2809, 0.2484, 0.5676], ["H", "2i", 0.2905, 1.0149, 0.7968], ["H", "2i", 0.3976, 0.4061, 0.4391], ["H", "2i", 0.5096, 0.6943, 0.2634], ["O", "2i", 0.307, 0.8816, 0.59], ["O", "2i", 0.4569, 0.9446, 0.7914], ["N", "2i", 0.0573, 0.1355, 0.8339], ["N", "2i", 0.4779, 0.4548, 0.959]], "relaxed_in": "r²SCAN+rVV10", "starting_structure": "a measured one from the Crystallography Open Database"}, "values": {"r²SCAN_gap_without_the_coupling_eV": 2.0, "r²SCAN_gap_with_the_coupling_eV": 2.0, "valence_top_at": "near k = (−0.25, 0.38, 0.04)", "conduction_bottom_at": "zone-boundary point k = (0, 0.5, 0)", "valence_spin_splitting_meV": 0, "valence_spin_splitting_coefficient_α_eV_Å": 0, "conduction_spin_splitting_meV": 0, "conduction_spin_splitting_coefficient_α_eV_Å": 0}, "ground_state": {"method": "r²SCAN+rVV10", "program": "dft", "energy_above_hull_meV_per_atom": 196, "magnetic_order": "none"}, "notes_on_the_results": {"notes": ["Without the coupling, neither edge is a threefold level that lies clear of the other bands, so no split-off energy is given.", "The remaining notes are on the crystal's structure and ground state.", "In our tests on crystals of molecules, so narrow a gap in r²SCAN+rVV10 was typically 25 to 40% narrower than HSE06's, which may itself be too narrow."]}, "run_times": {"this_property": ["r²SCAN single point, 2 runs (48 atoms): 5 s (24 k-points) and 15 s (112 k-points) on 16 vCPUs (AMD EPYC).", "r²SCAN single point with band energies, 3 runs (48 atoms, 24 k-points): from 8 s (bands at 15 k-points) to 18 s (bands at 117 k-points) on 16 vCPUs (AMD EPYC), summing to 36 s.", "r²SCAN+SOC single point with band energies (48 atoms, 24 k-points, with a search for the band edges over many further k-points): 21 s on 16 vCPUs (AMD EPYC).", "Together these used 21 vCPU-minutes."]}}